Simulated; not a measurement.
{"formula": "Li5TaO5", "space_group": "C2/m", "property": "point defect", "of": {"defect": "C on O's site", "site": ["O", "2d", 0, 0.5, 0.5]}, "method": {"name": "HSE06 supercell at one k-point, with the atoms held where r²SCAN left them after a search in PBEsol, and corrected for its size", "program": "VASP 6.6.1, with our DFT code for the band gap and the permittivities, and pydefect 0.10.1 for the correction", "known_error": "Only two deep acceptors' levels were checked, which were 0.06 and 0.13 eV deeper than measured."}, "notes": ["In such a compound of Ta, HSE06's gap may be too wide as well as too narrow, and the levels' depths err with it.", "The remaining notes are on the crystal's structure and ground state.", "In a wide-gap oxide of Ti, V, Nb, Ta, Mo or W, the gap in r²SCAN is typically 0 to 15% below the measured edge of absorption, by our tests."], "caution": "Some of these results are doubtful; see the notes after them.", "structure": {"cell": {"a": 9.709, "b": 3.993, "c": 5.794, "beta": 108.64}, "sites": [["Li", "2a", 0, 0, 0], ["Li", "4i", 0.2856, 0, 0.1535], ["Li", "4i", 0.3081, 0, 0.6393], ["Ta", "2c", 0, 0, 0.5], ["O", "2d", 0, 0.5, 0.5], ["O", "4i", 0.1459, 0, 0.3265], ["O", "4i", 0.1569, 0, 0.8177]], "relaxed_in": "r²SCAN", "starting_structure": "a calculated one from the Materials Project"}, "values": {"host_band_gap_eV": 5.37, "stable_charges": [4, 2, 1, -1, -2], "further_charges_may_be_stable": true, "transition_levels": [{"charges": "+4/+2", "above_valence_band_eV": 2.38, "below_conduction_band_eV": 2.99}, {"charges": "+2/+1", "above_valence_band_eV": 2.54, "below_conduction_band_eV": 2.83}, {"charges": "+1/-1", "above_valence_band_eV": 3.08, "below_conduction_band_eV": 2.29}, {"charges": "-1/-2", "above_valence_band_eV": 3.13, "below_conduction_band_eV": 2.23}]}, "ground_state": {"method": "r²SCAN", "program": "our DFT code", "energy_above_hull_meV_per_atom": 4, "magnetic_order": "none"}, "notes_on_the_results": {"notes": ["Charges from +4 to −2 were calculated, in a supercell of 88 atoms whose images lie 9.7 Å apart. There, at one mean-value k-point, away from Γ, VASP relaxed 25 defect structures with PBEsol, and then, with r²SCAN, the best at each charge that the defect held. A relaxation stops, often at its first step in the second functional, once it is predicted to gain under 4 meV more in the first or 8 meV in the second, and that gain is counted. One that runs out of steps may have up to 50 meV left. The size correction (after Kumagai and Oba) uses a static permittivity of 12 to 33 by axis. Of three sites it is on the one that is lowest at a charge of −2, by 1.41 and 1.56 eV in PBEsol. Its other charges were started only there, and on another site its levels may differ.", "VASP then ran HSE06 on seven of the defect's structures and on the perfect cell, with the atoms held. Those are the states that were stable in r²SCAN or might become so, and the hybrid hasn't tested any other charge. The valence-band top is the perfect cell's highest level, moved by r²SCAN's step from its k-point to the true top, and the gap of 5.4 eV is HSE06's by our DFT code. These values leave out spin–orbit coupling, which narrows the ground state's gap by 0.05 eV.", "As the Fermi level rises through the gap, the defect's charge goes from +4 to +2, then +1, then −1, then −2. (+4/+2) lies 2.38 eV above the valence-band top and 2.99 eV below the conduction-band bottom. It takes more than one electron at once (negative U), and there the charge +3 lies 0.22 eV higher. (+2/+1) lies 2.54 eV above the valence-band top and 2.83 eV below the conduction-band bottom. (+1/−1) lies 3.08 eV above the valence-band top and 2.29 eV below the conduction-band bottom. It takes more than one electron at once (negative U), and there the charge 0 lies 0.26 eV higher. (−1/−2) lies 3.13 eV above the valence-band top and 2.23 eV below the conduction-band bottom.", "Counting from the valence-band top, the study from r²SCAN's energies, in the same gap, has (+4/+2) at 2.24 eV; (+2/+1) at 2.43 eV; (+1/−1) at 2.96 eV; (−1/−2) at 3.20 eV.", "At a charge of −2, it has 2 Ta at 1.93 Å and 4 Li at 2.18 to 2.26 Å, where O had 2 Ta at 2.00 Å and 4 Li at 2.25 to 2.39 Å. At a charge of −1, with one unpaired electron and 52% of the atoms' spin on one C, it has 2 Ta at 2.00 Å and 4 Li at 2.20 to 2.37 Å, where O had 2 Ta at 2.00 Å and 4 Li at 2.25 to 2.39 Å. At a charge of +1, with one unpaired electron and 48% of the atoms' spin on one C, it has 1 O at 1.42 Å, 2 Ta at 2.09 to 2.17 Å and 3 Li at 2.21 to 2.37 Å, where O had 2 Ta at 2.00 Å and 4 Li at 2.25 to 2.39 Å (of which 1 Li is now 2.91 Å away), and lies 0.5 Å off the site, and one O atom has moved 1.1 Å towards the defect's site. At a charge of +2, it has 1 O at 1.30 Å, 1 Ta at 2.13 Å and 2 Li at 2.27 to 2.41 Å, where O had 2 Ta at 2.00 Å and 4 Li at 2.25 to 2.39 Å (of which 2 Li are now 2.47 to 2.97 Å away and 1 Ta is now 2.31 Å away), and lies 0.5 Å off the site, and one O atom has moved 1.2 Å towards the defect's site. At a charge of +4, it has 2 O at 1.30 Å and 1 Li at 2.07 Å, where O had 2 Ta at 2.00 Å and 4 Li at 2.25 to 2.39 Å (of which 3 Li are now 2.53 to 3.56 Å away and 2 Ta are now 2.21 to 2.81 Å away), and lies 1.1 Å off the site, and one O atom has moved 1.3 Å towards the defect's site.", "No charge more positive than +4 was calculated, though it may reach one, so a level may be missing. Only the nearest neighbours are listed, so longer bonds may be left out.", "The remaining notes are on the crystal's structure and ground state.", "Learned potentials relaxed some other structures of this formula and put them higher, and DFT didn't calculate them, so one may still be lower."]}, "run_times": {"this_property": ["Our DFT code, r²SCAN single point (11 atoms, 100 k-points): 6 s on 4 vCPUs (AMD EPYC).", "Our DFT code, HSE06 single point with band energies (11 atoms, 50 k-points, bands at 5 k-points): 25 s on 16 vCPUs (AMD EPYC).", "Our DFT code, r²SCAN single point with band energies (11 atoms, 240 k-points, bands at 4 k-points): 8 s on 4 vCPUs (AMD EPYC).", "Our DFT code, r²SCAN DFPT Γ-point phonons, permittivity and Born charges with their ground state (11 atoms, 100 k-points, further k-points of its own for the field's response): 19 s on 16 vCPUs (AMD EPYC).", "pydefect, finite-size charge corrections, 32 runs: 2 to 4 s each on 4 vCPUs, summing to 87 s.", "Its runs, timed or not, include those on the perfect crystal, and the semilocal search for the defect's structures."]}}